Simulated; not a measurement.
{"material": "amorphous Zn₆₇Al₃₃ oxide", "nominal_atomic_percent": {"Al": 15.24, "O": 53.81, "Zn": 30.95}, "how_its_cells_were_made": "The learned potential PET-MAD-S 1.6 cooled 6 melts of about 102 atoms (starting temperature 3200 to 3400 K) at 69 to 75 K/ps, with its pressure corrected to DFT's, to 45% of their starting temperature, and then to 300 K in a few ps. VASP, in r²SCAN+rVV10 without spin, then relaxed each glass's atoms and volume at 0 K. Springs kept the hot anions from pairing. So fast a quench leaves more disorder than a real glass has, and the composition may really crystallise or unmix.", "cell": "Number 1 of 6. One cell's values scatter about the glass's.", "atoms_in_the_cell": {"Al": 16, "O": 56, "Zn": 32}, "structure": {"method": "A learned potential's quench, last relaxed in r²SCAN+rVV10 by our DFT code.", "cubic_cell_side_angstrom": 10.82, "positions_angstrom": {"Al": [[2.93, 10.37, 6.25], [10.0, 0.2, 2.4], [8.17, 9.62, 7.15], [6.59, 10.61, 9.71], [9.77, 7.67, 8.88], [7.44, 6.17, 10.4], [1.49, 1.84, 7.84], [1.18, 4.86, 1.18], [3.01, 8.52, 8.89], [0.71, 9.17, 0.29], [0.26, 3.06, 3.46], [9.0, 4.26, 1.47], [5.1, 8.62, 0.5], [3.21, 3.42, 2.87], [7.97, 6.81, 2.66], [7.23, 9.98, 2.19]], "O": [[9.65, 9.27, 8.1], [3.86, 7.65, 4.03], [1.71, 9.57, 9.61], [4.2, 4.33, 9.65], [10.42, 10.47, 0.73], [0.15, 1.47, 8.93], [7.95, 3.82, 2.74], [4.36, 9.2, 9.78], [8.3, 0.58, 2.15], [7.98, 8.38, 5.92], [2.81, 10.16, 4.51], [6.62, 6.45, 3.71], [8.1, 8.52, 2.5], [2.95, 1.88, 8.75], [1.49, 0.34, 6.89], [6.6, 9.77, 0.49], [1.19, 3.31, 7.01], [9.15, 3.41, 8.01], [6.41, 2.85, 7.81], [2.9, 1.18, 0.53], [3.02, 8.83, 7.14], [8.33, 5.93, 1.11], [6.24, 10.38, 3.64], [2.6, 3.88, 1.3], [10.65, 4.28, 2.18], [2.62, 5.92, 6.45], [1.84, 3.67, 3.96], [0.0, 6.64, 7.92], [6.24, 2.29, 4.61], [5.88, 2.36, 1.1], [9.26, 6.36, 3.78], [4.17, 3.65, 6.55], [7.99, 0.89, 9.74], [0.73, 4.65, 10.32], [5.33, 1.01, 9.56], [4.35, 0.56, 6.36], [6.87, 9.54, 8.34], [10.15, 10.01, 3.79], [3.61, 1.7, 3.04], [4.31, 7.13, 1.32], [6.0, 7.2, 10.39], [7.07, 4.57, 9.87], [0.52, 7.76, 4.8], [4.39, 9.76, 1.73], [2.97, 6.83, 9.29], [4.6, 4.36, 3.28], [9.23, 2.95, 0.31], [8.22, 6.88, 9.0], [8.2, 0.43, 6.49], [1.59, 9.31, 1.86], [9.91, 3.31, 4.7], [5.35, 6.75, 7.07], [0.39, 1.47, 2.7], [1.45, 6.41, 1.92], [10.72, 7.78, 10.38], [7.47, 4.98, 6.08]], "Zn": [[3.98, 5.21, 7.82], [4.5, 1.39, 4.68], [9.25, 8.44, 4.46], [0.41, 10.29, 8.23], [4.52, 9.46, 3.67], [7.68, 1.85, 0.77], [4.28, 5.97, 10.6], [10.28, 3.47, 9.52], [6.2, 7.75, 8.47], [6.0, 3.68, 5.96], [6.14, 3.27, 2.86], [5.81, 3.07, 9.89], [4.84, 6.23, 3.1], [7.6, 4.63, 8.01], [2.95, 2.96, 10.43], [1.13, 9.45, 4.03], [10.21, 3.39, 6.49], [9.81, 0.92, 10.32], [0.26, 6.51, 3.34], [1.15, 6.27, 9.43], [4.65, 1.94, 7.7], [0.99, 6.9, 6.38], [4.68, 0.87, 1.42], [2.76, 7.83, 2.27], [2.09, 0.52, 2.15], [2.47, 4.09, 5.75], [6.83, 6.81, 5.66], [8.0, 1.76, 7.91], [8.46, 4.6, 4.45], [3.81, 7.37, 5.94], [3.48, 0.22, 9.82], [7.22, 0.65, 4.91]]}}, "density": {"method": "The volume that VASP's r²SCAN+rVV10 gave after the learned potential's quench.", "known_error": "It was 4% from the measured density (root mean square) in 45 oxide glasses and dense films.", "g_per_cm3": 4.48}, "thermal_conductivity": {"method": "Calculated by the harmonic theory of Allen and Feldman, in r²SCAN+rVV10 without spin, by our plane-wave PAW DFT code. That relaxed the cell's atoms again at its volume, to 0.003 eV/Å, and found its force constants by perturbation theory, at 500 eV and Γ. They were interpolated to 4×4×4 wavevectors, with the long-ranged forces of the Born charges. A mode's diffusivity sums its couplings to the others by the heat flux, and we gave that sum's delta function a Gaussian's standard deviation of 1.1 meV, which is four spacings of the lower half of the modes. The modes have Bose–Einstein statistics, and the structure is frozen at every temperature. Anharmonicity, the long free paths of sound waves, any electrons' heat and a film's interfaces are left out.", "known_error": "It usually reads low, and it failed its check on films. For about 55 bulk oxide glasses at room temperature, it gave a median 0.8 of the measured value, and 0.65 to 1.1 for eight in ten. About a quarter of those were measured as diffusivities, which we multiplied by our own heat capacities. For 19 oxide and nitride films the median was 0.8 too, but that range was 0.5 to 1.6, and it predicted the changes between one laboratory's films no better than assuming none. In–Zn and In–Ga–Zn oxides read 0.45 to 0.75, and no oxide of Hf or Zr could be checked. Other temperatures are nearly unchecked, and the cold values can be much lower still, as Si₃N₄'s was at 100 K.", "cautions": ["Some of these results are doubtful; see the notes after them."], "at_300_k_w_per_m_k": 0.773, "along_x_y_and_z_at_300_k_w_per_m_k": [0.805, 0.77, 0.745], "by_temperature_w_per_m_k": {"100 K": 0.439, "150 K": 0.575, "200 K": 0.665, "250 K": 0.729, "300 K": 0.773, "400 K": 0.83, "500 K": 0.862, "600 K": 0.882}, "notes_on_the_results": {"cautions": ["In this cell, the Bragg reflections are near or over our limit for a glass, so there may be some crystalline order."]}}, "dielectric_response": {"method": "Perturbation theory in r²SCAN+rVV10 by our DFT code, on a shifted 2×2×2 mesh, with the ions' part from the harmonic modes at Γ. One soft mode can dominate that part in a cell.", "known_error": "These weren't themselves checked against measurements. In 356 oxide cells both constants were a median 2% above those of a method in VASP, whose static constant erred by about 25% against measured oxides. That one was 1.6 to 1.8 times too high for five of nine films with much La or Zr, and only 0.4 to 0.6 of the four highest measured constants, those of Nb₂O₅, SrTa₂O₆, LaLuO₃ and a bismuth borate.", "electronic_dielectric_constant": 3.43, "static_dielectric_constant": 10.9, "mean_born_charges_e": {"Al": 2.66, "O": -1.92, "Zn": 2.03}}, "run_times": ["r²SCAN+rVV10 relaxation, perturbation theory with a field and Allen–Feldman sums in our DFT code (104 atoms): 565 s on 16 vCPUs (AMD EPYC)."]}